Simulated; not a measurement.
{"formula": "Y2Ni2Au", "space_group": "P4/mbm", "property": "Mössbauer parameters", "of": {"nucleus": "197Au"}, "method": {"name": "r²SCAN", "program": "dft", "known_error": "Those of linear gold(I) were 11 to 38% too small, and those of square-planar gold(III) up to 1.9 mm/s off, most of all where the measured one is near zero."}, "notes": ["Spin–orbit coupling is left out, which can move the gradients at and beside Au. In our tests it moved some heavy elements' by next to nothing, and Bi's in Bi₂Se₃ by over half.", "The line was fitted to shifts from −1.47 to +2.45 mm/s, so one outside that range may be further off."], "caution": "The crystal's structure or ground state is in some doubt; see the notes after the results.", "values": {"sites": {"Au": {"isomer_shift_mm_per_s": null, "quadrupole_splitting_mm_per_s": 2.71, "Vzz_1e21_V_per_m2": 25.5, "asymmetry": 0, "Vzz_axis": "along c"}}}, "structure": {"cell": {"a": 7.149, "c": 3.677}, "sites": [["Y", "4g", 0.1808, 0.6808, 0], ["Ni", "4h", 0.3831, 0.8831, 0.5], ["Au", "2b", 0, 0, 0.5]], "relaxed_in": "r²SCAN", "starting_structure": "a calculated one from the Alexandria database"}, "ground_state": {"method": "r²SCAN", "program": "dft", "energy_above_hull_meV_per_atom": 60, "magnetic_order": "none"}, "notes_on_the_results": {"notes": ["The parameters are for atoms at rest. Velocities are for the γ ray of 77.3 keV. The splitting has the sign of eQVzz, for the ground level's tabulated quadrupole moment Q of +547 mb (Stone, IAEA, INDC(NDS)-0833, 2021).", "At Au the isomer shift comes out as +4.64 mm/s.", "By Löwdin's projections in the DFT code, Au's d orbitals hold 9.63 electrons, and dxy + dx²−y² − (dxz + dyz)/2 − dz² is −0.03, with z along the axis of Vzz. These counts move charge from anions to cations, so they compare only between sites with like neighbours, and to about 0.03 electron. A positive imbalance makes Vzz more positive, but uneven p orbitals, which aren't counted, often outweigh it.", "The isomer shift is against a source in Pt, from the density at the nucleus by a straight line that is fitted to the measured shifts of 12 sites. It misses those by nearly a fifth of their range, so the shift isn't given as a value.", "The remaining notes are on the crystal's structure and ground state.", "Another structure of this formula, one from Alexandria in space group Cmmm, lies 43 meV per atom below the crystal."]}, "run_times": {"this_property": ["r²SCAN single point with electric field gradients (10 atoms, 2,106 k-points): 2.2 min on 4 vCPUs (Intel Xeon).", "r²SCAN single point with electric field gradients on a coarser k-mesh as a check (10 atoms, 980 k-points): 31 s on 4 vCPUs (Intel Xeon).", "r²SCAN single point (10 atoms, 450 k-points): 26 s on 4 vCPUs (Intel Xeon).", "Together these used 13 vCPU-minutes."]}}